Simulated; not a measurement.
{"formula": "Rb2Li14Pb3O14", "space_group": "Immm", "property": "lattice thermal conductivity", "of": {"temperature_K": 600}, "method": {"name": "the phonons' Boltzmann equation with three-phonon, four-phonon and isotope scattering, and wave-like tunnelling between branches, on forces from r²SCAN", "program": "The DFT code, phono3py 4.13 and FourPhonon 1.3, with our own scripts for the force constants", "known_error": "In our tests near 300 K, some in PBEsol, crystals that were too anharmonic for this method or had imaginary modes came out at 0.3 to 4 times the measured value."}, "notes": ["The crystal is taken as perfectly ordered, and any mixing of its elements on one kind of site, as in a solid solution, would usually lower the conductivity, and greatly if their masses differ widely.", "Wavevectors q are in the reciprocal axes of the conventional cell.", "The vibrations are calculated without spin–orbit coupling, which can shift them with such heavy atoms.", "The remaining notes are on the crystal's structure and ground state.", "The gap in r²SCAN is typically 20 to 30% too narrow, by our tests."], "caution": "Some of these results are doubtful; see the notes after them.", "structure": {"cell": {"a": 7.27, "b": 7.958, "c": 12.837}, "sites": [["Rb", "4e", 0.2671, 0, 0], ["Li", "4g", 0, 0.3421, 0], ["Li", "8l", 0, 0.3547, 0.2688], ["Li", "16o", 0.2273, 0.344, 0.1345], ["Pb", "2c", 0.5, 0.5, 0], ["Pb", "4i", 0, 0, 0.228], ["O", "4f", 0.2048, 0.5, 0], ["O", "8l", 0, 0.187, 0.3728], ["O", "8l", 0, 0.2184, 0.1289], ["O", "8m", 0.2915, 0, 0.2497]], "relaxed_in": "r²SCAN", "starting_structure": "a calculated one from the Materials Project"}, "values": {"conductivity_W_per_m_K": null}, "ground_state": {"method": "r²SCAN", "program": "dft", "energy_above_hull_meV_per_atom": 0, "magnetic_order": "none"}, "notes_on_the_results": {"notes": ["The conductivity isn't settled, since at 600 K the calculated widths of its phonons are on average 10.1% of their frequencies, and we trust this perturbation theory only up to 8%. The fitted force constants give no imaginary phonon.", "The solution itself came to 1.50 W/(m K), as a mean over directions. That and the figures below may be far off, and count as no values. In our tests, crystals that were too anharmonic mostly came out at 0.4 to 0.9 times their measured conductivities, but CuI at 4 times. The force constants were fitted to the forces in 44 randomly displaced supercells, with Born charges found by perturbation theory with r²SCAN.", "By direction, the solution came to 1.66 W/(m K) along a, 1.39 along b and 1.45 along c.", "The heat capacity is 3.42 MJ/(m³ K). In displacements as large as classical thermal motion's, the cubic forces are 28% of the harmonic ones. The strongest bonds set that figure, which says little of a loosely held atom. Over all the modes, most of which carry little heat, the phonons' widths are on average 10.1% of their frequencies. Four-phonon collisions make 20% of the scattering of those that carry the heat.", "Half of the heat is carried by phonons below 42 cm⁻¹, and nine tenths below 262, in a spectrum that reaches 713. Half is carried by free paths of over 13 nm, in modes that hold 0.25% of the heat capacity. Half is carried by phonons that are faster than 2.6 km/s, and half by those that live longer than 4.3 ps. These medians follow whichever modes still carry the heat, so more scattering can raise them.", "By frequency, in steps of 50 cm⁻¹ from zero, the shares of the heat are 59, 22, 4, 2, 2, 2, 2 and 2%, with 5% above 400. By branch, counted from the lowest at each wavevector, the first 6 carry 20, 36, 12, 4, 1 and 2%, and the other 93 together 25%.", "These are the 8 modes with the largest shares of the heat on this mesh of 150 wavevectors, each with its number of equivalent wavevectors, its frequency, speed and lifetime, and their joint share: branch 2 at q = (0, 0, 1/3), ×2, 29 cm⁻¹, 3.1 km/s, 33 ps, 11.8%; branch 2 at q = (1/5, 0, 0), ×2, 30 cm⁻¹, 3.0 km/s, 19 ps, 6.7%; branch 1 at q = (1/5, 1/5, 0), ×4, 37 cm⁻¹, 2.8 km/s, 9.3 ps, 4.5%; branch 1 at q = (0, 1/5, 0), ×2, 23 cm⁻¹, 2.6 km/s, 18 ps, 4.3%; branch 3 at q = (0, 0, 1/3), ×2, 44 cm⁻¹, 4.8 km/s, 4.7 ps, 3.9%; branch 2 at q = (1/5, 1/5, 1/3), ×8, 44 cm⁻¹, 2.6 km/s, 4.8 ps, 3.6%; branch 2 at q = (1/5, 1/5, 0), ×4, 37 cm⁻¹, 2.5 km/s, 7.5 ps, 3.1%; branch 2 at q = (0, 1/5, 1/3), ×4, 35 cm⁻¹, 2.5 km/s, 7.6 ps, 3.0%. The modes nearest Γ also stand for the longer waves that the mesh misses, so their shares, and those of the lowest frequencies, depend on the mesh. The four-phonon rates are sampled at random, so the lifetime and share of a mode that is scattered mostly that way can be far off.", "It would be 17% higher without four-phonon scattering, the same with one isotope of each element, and the same by relaxation times, which treat every collision as resisting the flow. Tunnelling between modes gives 51% of it, or 0.76 W/(m K), which is left out of the shares of the heat above. Our own correction for the longest sound waves, which phono3py's mesh samples poorly, gives 11% of the conductivity. In grains of 100 nm, whose walls scatter every phonon, it is 1.35 W/(m K), or 90% as much. That includes 0.76 W/(m K) of tunnelling, which was calculated again with the walls' scattering added to the modes' widths. Of the heat in those grains, tunnelling aside, half is carried below 47 cm⁻¹ and nine tenths below 314, and the lowest three branches carry 61%. With tunnelling, the conductivity within such a grain is 1.54 W/(m K) along a, 1.29 along b and 1.23 along c. Tunnelling isn't calculated again for the mean values without four-phonon scattering and with one isotope of each element, but is held at 0.76 W/(m K).", "By the fitted force constants, the lowest optical mode at Γ is 49 cm⁻¹, moving the atoms mostly along b, with 94% of its kinetic energy on Rb; and the lowest mode of the waves that double the cell, at q = (1/2, 0, 1/2), is 44 cm⁻¹, moving the atoms mostly along b, with 81% of its kinetic energy on Rb. A mode can be low because its atoms are heavy, so these shares needn't show which atom is held most loosely.", "At 600 K its phonons are strongly damped. Heat then also shifts their frequencies, which is left out, and can change the value by a third or more.", "A separate calculation of its harmonic spectrum, by frozen waves, found no imaginary mode at its own wavevectors."]}, "run_times": {"this_property": ["Drawing of randomly displaced supercells: 3 s on 4 vCPUs (AMD EPYC).", "r²SCAN single point, 48 runs: from 6 s (99 atoms, 4 k-points) to 30 s (165 atoms, 4 k-points) on 16 vCPUs (AMD EPYC), summing to 12 min.", "r²SCAN DFPT permittivity and Born charges with their ground state (33 atoms, 48 k-points, further k-points of its own for the field's response): 19 s on 16 vCPUs (AMD EPYC).", "phono3py and FourPhonon, phonon Boltzmann transport with three-phonon scattering and randomly sampled four-phonon processes, after a fit of force constants to given forces (33 atoms, 150 three-phonon q-points): 8.7 min on 16 vCPUs (AMD EPYC).", "Together these used 5.5 vCPU-hours."]}}